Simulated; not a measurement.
{"formula": "RbCu2H3Se2O10", "space_group": "C2/m", "property": "band gap", "method": {"name": "HSE06, without phonons or spin–orbit coupling", "program": "dft", "known_error": "In our tests on nine magnetic oxides of copper, HSE06's gap was always wider than the measured one, by 1.4 eV on average."}, "notes": ["Excitations within a partly filled d shell can absorb light far below this gap.", "Coordinates of k are in the reciprocal axes of the conventional cell.", "The remaining notes are on the crystal's structure and ground state.", "r²SCAN can choose the wrong magnetic order, or give one to a crystal that really has none."], "caution": "The crystal's structure or ground state is in some doubt; see the notes after the results.", "structure": {"cell": {"a": 9.153, "b": 6.474, "c": 8.078, "beta": 116.15}, "sites": [["Rb", "2a", 0, 0, 0], ["Cu", "4f", 0.25, 0.25, 0.5], ["H", "2c", 0, 0, 0.5], ["H", "4i", 0.1908, 0, 0.6989], ["Se", "4i", 0.4309, 0, 0.2233], ["O", "4i", 0.1487, 0, 0.5653], ["O", "4i", 0.3169, 0, 0.3344], ["O", "4i", 0.3211, 0, 1.0019], ["O", "8j", 0.0474, 0.2891, 0.2827]], "relaxed_in": "r²SCAN", "starting_structure": "a calculated one from the Materials Project"}, "values": {"band_gap_eV": 4.14, "gap_type": "indirect", "valence_top_at": "zone-boundary point k = (0, 0, 0.5)", "conduction_bottom_at": "zone-boundary point k = (0.5, 0.5, 0)", "least_direct_gap_eV": 4.24, "least_direct_gap_at": "zone-boundary point k = (0, 0, 0.5)", "sizes_of_the_largest_moments_within_atomic_spheres_μB": {"Cu": 0.78}}, "ground_state": {"method": "r²SCAN", "program": "dft", "energy_above_hull_meV_per_atom": 0, "band_gap_eV": 1.37, "magnetic_order": "antiferromagnetic", "kind_of_order_is_decided_in_this_method": false}, "notes_on_the_results": {"notes": ["The remaining notes are on the crystal's structure and ground state.", "The magnetic order is undecided, since the lowest states are too close to rank with confidence.", "The gap depends on the order: in r²SCAN and on the same k-points, another state, with a net moment of 2.0 μB per formula unit, has a gap that is 0.29 eV narrower."]}, "run_times": {"this_property": ["HSE06 single point with band energies (18 atoms, 45 k-points, bands at 5 k-points, spin-polarised): 71 s on 16 vCPUs (Intel Xeon)."]}}